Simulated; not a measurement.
{"material": "amorphous Si₀.₇Y₀.₃O₁.₃₅N₀.₃₄ on GaN", "family": "amorphous insulators on GaN and silicon carbide", "design": {"channel": "GaN", "host": "Si", "guest": "Y", "share": 0.3, "nitrogen": 0.2}, "what": "one periodic stack of amorphous Si₀.₇Y₀.₃O₁.₃₅N₀.₃₄ and GaN(0001), with two interfaces", "formula": "Ga120Y13H18N137O65Si31", "method": "Quenched from the melt with the learned potential PET-MAD, and partly relaxed in r²SCAN with the channel's inner planes held. The barriers use this stack's line-up, HSE06 edges for the channel, and dielectric-dependent PBE0 edges for the vibrating glass. The channel is two mirrored halves, whose backs are capped with hydrogen and face each other across a gap.", "check_against_measurements": {"summary": "Barriers for holes were compared with 18 photoemission values from three groups, mostly of simple oxides on GaN. A change of insulator within one group's values was 0.63 eV off, against 1.03 eV for predicting no change, but among the metal oxides alone it was hardly better than predicting no change. Barriers for electrons failed the same check (1.6 eV off, no better than no change), and oxynitrides, the interface's own dipole and the other properties are unchecked.", "properties": {"barrier for holes": {"bar": "missed, with an error in a change of 0.63 eV, where 0.5 was allowed and predicting no change gives 1.03", "least_change_taken_as_resolved": "0.65 eV"}}, "failed": {"barrier for electrons": "an error in a change of 1.63 eV, against a bar of 0.50 and 1.60 for predicting no change"}}, "known_limit": "Against 12 measured cases on GaN and SiC, ten of this method's conduction edges were within about 0.8 eV, as often high as low. MgO's was about 3 eV too low, and that of an oxide of Al and Ti 1.5 eV too high. So a change in the barrier for electrons between insulators was no better than predicting none.", "caveats": ["By our own rule, a cell is partly crystallised if its cations' strongest Bragg peak is over half a perfect crystal's. Glassy ones have 0.15 to 0.4 of it, and some lie between.", "The hybrid's gaps of these glasses can miss those of real films by about 2 eV either way. Silica's is 9.9 eV against a measured 8.9 (Afanas'ev and Stesmans, 2000), and MgO's barriers on GaN are 2.3 eV for holes and 0.1 for electrons, against a measured 1.2 and 2.8 (Supardan and colleagues, 2019)."], "against_photoemission": "This very pair wasn't compared. In the check's SiO₂ on GaN, the barrier for holes is within 0.1 eV of the median of 2 series of measurements (whose values span 1.2 eV). Nitrogen moves the valence edge, and this design may miss by another amount.", "quench_ps": 13.8, "partly_crystallised": false, "strongest_bragg_peak_of_the_cations": 0.168, "barriers_ev": {"electrons": 2.998, "holes": 0.069}, "r2scan_gap_at_one_k_point_ev": 1.21, "largest_force_left_ev_angstrom": 0.102, "structure_from_learned_potential": {"lattice_angstrom": [[9.567, 5.524, 0.0], [-9.567, 5.524, 0.0], [0.0, 0.0, 45.893]], "sites_fractional": [["Ga", 0.0035, 0.5023, 0.6108], ["Ga", 0.1709, 0.8369, 0.6107], ["Ga", 0.0047, 0.0026, 0.6095], ["Ga", 0.1664, 0.3361, 0.6135], ["Ga", 0.3354, 0.6707, 0.6099], ["Ga", 0.3326, 0.1685, 0.6145], ["Ga", 0.5102, 0.509, 0.6127], ["Ga", 0.6716, 0.8378, 0.6083], ["Ga", 0.5039, 0.0063, 0.6088], ["Ga", 0.6737, 0.3431, 0.6153], ["Ga", 0.8439, 0.673, 0.6078], ["Ga", 0.8375, 0.1721, 0.6096], ["N", 0.1686, 0.6688, 0.5968], ["N", 0.3373, 0.0063, 0.5966], ["N", 0.1699, 0.1738, 0.5978], ["N", 0.3381, 0.5028, 0.5997], ["N", 0.5035, 0.8364, 0.5963], ["N", 0.5021, 0.3372, 0.6001], ["N", 0.6739, 0.6711, 0.5967], ["N", 0.8378, 0.005, 0.5969], ["N", 0.6708, 0.1749, 0.5982], ["N", 0.8367, 0.5026, 0.5964], ["N", 0.0071, 0.8376, 0.5951], ["N", 0.0041, 0.3365, 0.5964], ["Ga", 0.1662, 0.6669, 0.5545], ["Ga", 0.3333, 0.0013, 0.5547], ["Ga", 0.1682, 0.1685, 0.5553], ["Ga", 0.3336, 0.4994, 0.5556], ["Ga", 0.4999, 0.8336, 0.554], ["Ga", 0.5002, 0.333, 0.5564], ["Ga", 0.6671, 0.6662, 0.5541], ["Ga", 0.8346, 0.0011, 0.5542], ["Ga", 0.6673, 0.1689, 0.555], ["Ga", 0.8332, 0.499, 0.5546], ["Ga", 0.0014, 0.8339, 0.5536], ["Ga", 0.0013, 0.3341, 0.5545], ["N", 0.0, 0.5, 0.5408], ["N", 0.1667, 0.8333, 0.5408], ["N", 0.0, 0.0, 0.5408], ["N", 0.1667, 0.3333, 0.5408], ["N", 0.3333, 0.6667, 0.5408], ["N", 0.3333, 0.1667, 0.5408], ["N", 0.5, 0.5, 0.5408], ["N", 0.6667, 0.8333, 0.5408], ["N", 0.5, 0.0, 0.5408], ["N", 0.6667, 0.3333, 0.5408], ["N", 0.8333, 0.6667, 0.5408], ["N", 0.8333, 0.1667, 0.5408], ["Ga", 0.0, 0.5, 0.4982], ["Ga", 0.1667, 0.8333, 0.4982], ["Ga", 0.0, 0.0, 0.4982], ["Ga", 0.1667, 0.3333, 0.4982], ["Ga", 0.3333, 0.6667, 0.4982], ["Ga", 0.3333, 0.1667, 0.4982], ["Ga", 0.5, 0.5, 0.4982], ["Ga", 0.6667, 0.8333, 0.4982], ["Ga", 0.5, 0.0, 0.4982], ["Ga", 0.6667, 0.3333, 0.4982], ["Ga", 0.8333, 0.6667, 0.4982], ["Ga", 0.8333, 0.1667, 0.4982], ["N", 0.1667, 0.6667, 0.4842], ["N", 0.3333, 1.0, 0.4842], ["N", 0.1667, 0.1667, 0.4842], ["N", 0.3333, 0.5, 0.4842], ["N", 0.5, 0.8333, 0.4842], ["N", 0.5, 0.3333, 0.4842], ["N", 0.6667, 0.6667, 0.4842], ["N", 0.8333, 1.0, 0.4842], ["N", 0.6667, 0.1667, 0.4842], ["N", 0.8333, 0.5, 0.4842], ["N", 0.0, 0.8333, 0.4842], ["N", 1.0, 0.3333, 0.4842], ["Ga", 0.1667, 0.6667, 0.4416], ["Ga", 0.3333, 1.0, 0.4416], ["Ga", 0.1667, 0.1667, 0.4416], ["Ga", 0.3333, 0.5, 0.4416], ["Ga", 0.5, 0.8333, 0.4416], ["Ga", 0.5, 0.3333, 0.4416], ["Ga", 0.6667, 0.6667, 0.4416], ["Ga", 0.8333, 1.0, 0.4416], ["Ga", 0.6667, 0.1667, 0.4416], ["Ga", 0.8333, 0.5, 0.4416], ["Ga", 0.0, 0.8333, 0.4416], ["Ga", 1.0, 0.3333, 0.4416], ["N", 0.0, 0.5, 0.4276], ["N", 0.1667, 0.8333, 0.4276], ["N", 0.0, 0.0, 0.4276], ["N", 0.1667, 0.3333, 0.4276], ["N", 0.3333, 0.6667, 0.4276], ["N", 0.3333, 0.1667, 0.4276], ["N", 0.5, 0.5, 0.4276], ["N", 0.6667, 0.8333, 0.4276], ["N", 0.5, 0.0, 0.4276], ["N", 0.6667, 0.3333, 0.4276], ["N", 0.8333, 0.6667, 0.4276], ["N", 0.8333, 0.1667, 0.4276], ["Ga", 0.0, 0.5, 0.385], ["Ga", 0.1667, 0.8333, 0.385], ["Ga", 0.0, 0.0, 0.385], ["Ga", 0.1667, 0.3333, 0.385], ["Ga", 0.3333, 0.6667, 0.385], ["Ga", 0.3333, 0.1667, 0.385], ["Ga", 0.5, 0.5, 0.385], ["Ga", 0.6667, 0.8333, 0.385], ["Ga", 0.5, 0.0, 0.385], ["Ga", 0.6667, 0.3333, 0.385], ["Ga", 0.8333, 0.6667, 0.385], ["Ga", 0.8333, 0.1667, 0.385], ["N", 0.1667, 0.6667, 0.3711], ["N", 0.3333, 1.0, 0.3711], ["N", 0.1667, 0.1667, 0.3711], ["N", 0.3333, 0.5, 0.3711], ["N", 0.5, 0.8333, 0.3711], ["N", 0.5, 0.3333, 0.3711], ["N", 0.6667, 0.6667, 0.3711], ["N", 0.8333, 1.0, 0.3711], ["N", 0.6667, 0.1667, 0.3711], ["N", 0.8333, 0.5, 0.3711], ["N", 0.0, 0.8333, 0.3711], ["N", 1.0, 0.3333, 0.3711], ["H", 0.3333, 1.0, 0.3488], ["H", 0.1667, 0.1667, 0.3488], ["H", 0.3333, 0.5, 0.3488], ["H", 0.5, 0.8333, 0.3488], ["H", 0.6667, 0.6667, 0.3488], ["H", 0.6667, 0.1667, 0.3488], ["H", 0.8333, 0.5, 0.3488], ["H", 0.0, 0.8333, 0.3488], ["H", 1.0, 0.3333, 0.3488], ["Ga", 0.0017, 0.5034, 0.001], ["Ga", 0.1796, 0.842, 0.0025], ["Ga", 0.0048, 0.9948, 0.0015], ["Ga", 0.1662, 0.3333, 0.0046], ["Ga", 0.3299, 0.6665, 0.9997], ["Ga", 0.3332, 0.169, 0.9992], ["Ga", 0.5052, 0.5079, 0.0032], ["Ga", 0.6627, 0.839, 0.0007], ["Ga", 0.484, 0.989, 0.0011], ["Ga", 0.6574, 0.334, 0.9937], ["Ga", 0.8381, 0.6694, 0.0019], ["Ga", 0.8415, 0.1671, 0.9958], ["N", 0.1681, 0.6691, 0.0152], ["N", 0.3364, 0.0135, 0.0177], ["N", 0.168, 0.1676, 0.0147], ["N", 0.3359, 0.5016, 0.0149], ["N", 0.4943, 0.8313, 0.0155], ["N", 0.4998, 0.3379, 0.0129], ["N", 0.6695, 0.6741, 0.0144], ["N", 0.8364, 0.001, 0.0122], ["N", 0.6647, 0.1637, 0.0072], ["N", 0.827, 0.4932, 0.012], ["N", 0.0059, 0.8301, 0.0159], ["N", 0.995, 0.3312, 0.0144], ["Ga", 0.1672, 0.6671, 0.0571], ["Ga", 0.3334, 0.0016, 0.0584], ["Ga", 0.1678, 0.1662, 0.0571], ["Ga", 0.3341, 0.5011, 0.0575], ["Ga", 0.4987, 0.8327, 0.0573], ["Ga", 0.5, 0.3328, 0.0562], ["Ga", 0.6675, 0.6682, 0.0572], ["Ga", 0.834, 0.0008, 0.056], ["Ga", 0.6669, 0.1671, 0.0547], ["Ga", 0.8319, 0.4981, 0.0556], ["Ga", 0.0012, 0.8328, 0.0576], ["Ga", 0.9981, 0.3326, 0.0569], ["N", 0.0, 0.5, 0.0705], ["N", 0.1667, 0.8333, 0.0705], ["N", 0.0, 0.0, 0.0705], ["N", 0.1667, 0.3333, 0.0705], ["N", 0.3333, 0.6667, 0.0705], ["N", 0.3333, 0.1667, 0.0705], ["N", 0.5, 0.5, 0.0705], ["N", 0.6667, 0.8333, 0.0705], ["N", 0.5, 0.0, 0.0705], ["N", 0.6667, 0.3333, 0.0705], ["N", 0.8333, 0.6667, 0.0705], ["N", 0.8333, 0.1667, 0.0705], ["Ga", 0.0, 0.5, 0.1132], ["Ga", 0.1667, 0.8333, 0.1132], ["Ga", 0.0, 0.0, 0.1132], ["Ga", 0.1667, 0.3333, 0.1132], ["Ga", 0.3333, 0.6667, 0.1132], ["Ga", 0.3333, 0.1667, 0.1132], ["Ga", 0.5, 0.5, 0.1132], ["Ga", 0.6667, 0.8333, 0.1132], ["Ga", 0.5, 0.0, 0.1132], ["Ga", 0.6667, 0.3333, 0.1132], ["Ga", 0.8333, 0.6667, 0.1132], ["Ga", 0.8333, 0.1667, 0.1132], ["N", 0.1667, 0.6667, 0.1271], ["N", 0.3333, 1.0, 0.1271], ["N", 0.1667, 0.1667, 0.1271], ["N", 0.3333, 0.5, 0.1271], ["N", 0.5, 0.8333, 0.1271], ["N", 0.5, 0.3333, 0.1271], ["N", 0.6667, 0.6667, 0.1271], ["N", 0.8333, 1.0, 0.1271], ["N", 0.6667, 0.1667, 0.1271], ["N", 0.8333, 0.5, 0.1271], ["N", 0.0, 0.8333, 0.1271], ["N", 1.0, 0.3333, 0.1271], ["Ga", 0.1667, 0.6667, 0.1698], ["Ga", 0.3333, 1.0, 0.1698], ["Ga", 0.1667, 0.1667, 0.1698], ["Ga", 0.3333, 0.5, 0.1698], ["Ga", 0.5, 0.8333, 0.1698], ["Ga", 0.5, 0.3333, 0.1698], ["Ga", 0.6667, 0.6667, 0.1698], ["Ga", 0.8333, 1.0, 0.1698], ["Ga", 0.6667, 0.1667, 0.1698], ["Ga", 0.8333, 0.5, 0.1698], ["Ga", 0.0, 0.8333, 0.1698], ["Ga", 1.0, 0.3333, 0.1698], ["N", 0.0, 0.5, 0.1837], ["N", 0.1667, 0.8333, 0.1837], ["N", 0.0, 0.0, 0.1837], ["N", 0.1667, 0.3333, 0.1837], ["N", 0.3333, 0.6667, 0.1837], ["N", 0.3333, 0.1667, 0.1837], ["N", 0.5, 0.5, 0.1837], ["N", 0.6667, 0.8333, 0.1837], ["N", 0.5, 0.0, 0.1837], ["N", 0.6667, 0.3333, 0.1837], ["N", 0.8333, 0.6667, 0.1837], ["N", 0.8333, 0.1667, 0.1837], ["Ga", 0.0, 0.5, 0.2264], ["Ga", 0.1667, 0.8333, 0.2264], ["Ga", 0.0, 0.0, 0.2264], ["Ga", 0.1667, 0.3333, 0.2264], ["Ga", 0.3333, 0.6667, 0.2264], ["Ga", 0.3333, 0.1667, 0.2264], ["Ga", 0.5, 0.5, 0.2264], ["Ga", 0.6667, 0.8333, 0.2264], ["Ga", 0.5, 0.0, 0.2264], ["Ga", 0.6667, 0.3333, 0.2264], ["Ga", 0.8333, 0.6667, 0.2264], ["Ga", 0.8333, 0.1667, 0.2264], ["N", 0.1667, 0.6667, 0.2403], ["N", 0.3333, 1.0, 0.2403], ["N", 0.1667, 0.1667, 0.2403], ["N", 0.3333, 0.5, 0.2403], ["N", 0.5, 0.8333, 0.2403], ["N", 0.5, 0.3333, 0.2403], ["N", 0.6667, 0.6667, 0.2403], ["N", 0.8333, 1.0, 0.2403], ["N", 0.6667, 0.1667, 0.2403], ["N", 0.8333, 0.5, 0.2403], ["N", 0.0, 0.8333, 0.2403], ["N", 1.0, 0.3333, 0.2403], ["H", 0.3333, 1.0, 0.2625], ["H", 0.1667, 0.1667, 0.2625], ["H", 0.3333, 0.5, 0.2625], ["H", 0.5, 0.8333, 0.2625], ["H", 0.6667, 0.6667, 0.2625], ["H", 0.6667, 0.1667, 0.2625], ["H", 0.8333, 0.5, 0.2625], ["H", 0.0, 0.8333, 0.2625], ["H", 1.0, 0.3333, 0.2625], ["N", 0.3337, 0.6238, 0.9589], ["Si", 0.4996, 0.7021, 0.9463], ["Y", 0.322, 0.6066, 0.6955], ["O", 0.9103, 0.2022, 0.7525], ["Si", 0.8282, 0.4812, 0.8302], ["O", 0.151, 0.7985, 0.8491], ["O", 0.1295, 0.8224, 0.7661], ["O", 0.6379, 0.432, 0.7144], ["O", 0.8883, 0.6723, 0.6486], ["N", 0.9795, 0.4755, 0.6519], ["N", 0.1173, 0.152, 0.9207], ["O", 0.6527, 0.7259, 0.8702], ["O", 0.5118, 0.0203, 0.9352], ["Si", 0.502, 0.954, 0.8437], ["Si", 0.4982, 0.7129, 0.877], ["Y", 0.5382, 0.8469, 0.7863], ["Si", 0.9817, 0.3306, 0.6639], ["O", 0.972, 0.5798, 0.8142], ["Si", 0.4656, 0.2878, 0.9344], ["Y", 0.6884, 0.0105, 0.6811], ["N", 0.4585, 0.072, 0.8528], ["Si", 0.3607, 0.9951, 0.9441], ["O", 0.6179, 0.6828, 0.7898], ["O", 0.7539, 0.5804, 0.9126], ["O", 0.1314, 0.3503, 0.6533], ["O", 0.8586, 0.9985, 0.7004], ["O", 0.835, 0.2482, 0.8959], ["Si", 0.1707, 0.4964, 0.9487], ["O", 0.0852, 0.978, 0.829], ["O", 0.6082, 0.2649, 0.7595], ["Si", 0.9749, 0.4064, 0.8942], ["Si", 0.1645, 0.0522, 0.9395], ["Si", 0.3375, 0.2533, 0.7818], ["O", 0.4984, 0.9799, 0.6494], ["O", 0.9229, 0.6102, 0.6948], ["O", 0.0527, 0.5214, 0.9629], ["N", 0.3403, 0.1451, 0.9571], ["N", 0.3651, 0.1264, 0.7917], ["N", 0.0659, 0.9136, 0.6976], ["Si", 0.5479, 0.1237, 0.7379], ["Si", 0.8514, 0.2631, 0.7274], ["Si", 0.3462, 0.8526, 0.6612], ["N", 0.9228, 0.0822, 0.8039], ["O", 0.8476, 0.6903, 0.9632], ["O", 0.324, 0.276, 0.7475], ["Si", 0.0043, 0.0262, 0.7134], ["Y", 0.5401, 0.2549, 0.8208], ["Si", 0.076, 0.1243, 0.82], ["O", 0.1302, 0.1855, 0.7083], ["O", 0.8217, 0.9927, 0.8805], ["O", 0.7799, 0.8206, 0.9217], ["O", 0.3652, 0.4219, 0.699], ["O", 0.3312, 0.7011, 0.6502], ["N", 0.935, 0.7948, 0.8788], ["O", 0.5489, 0.5559, 0.6534], ["O", 0.4359, 0.6705, 0.7493], ["Y", 0.2406, 0.9177, 0.8055], ["Y", 0.7012, 0.0299, 0.9184], ["O", 0.0572, 0.9742, 0.9656], ["O", 0.457, 0.186, 0.9067], ["Si", 0.2536, 0.3254, 0.7234], ["O", 0.2088, 0.4333, 0.7377], ["O", 0.4768, 0.4037, 0.7925], ["O", 0.3855, 0.834, 0.8213], ["O", 0.4264, 0.1168, 0.7162], ["Y", 0.2705, 0.353, 0.8815], ["O", 0.4686, 0.9736, 0.7562], ["Si", 0.93, 0.7532, 0.6821], ["Y", 0.0172, 0.6005, 0.7676], ["Y", 0.6648, 0.7166, 0.7396], ["Si", 0.7413, 0.673, 0.9384], ["O", 0.3721, 0.84, 0.6953], ["N", 0.2001, 0.8598, 0.6524], ["O", 0.8492, 0.1809, 0.651], ["N", 0.6912, 0.3837, 0.6558], ["O", 0.7705, 0.3159, 0.826], ["O", 0.8164, 0.5112, 0.8638], ["Si", 0.1648, 0.9927, 0.6626], ["Y", 0.8604, 0.1758, 0.8443], ["O", 0.7288, 0.9268, 0.76], ["Y", 0.1923, 0.6108, 0.837], ["O", 0.4043, 0.2777, 0.858], ["O", 0.3237, 0.8866, 0.9721], ["O", 0.4088, 0.3836, 0.9213], ["O", 0.5554, 0.73, 0.6965], ["Si", 0.6341, 0.5465, 0.7915], ["N", 0.6871, 0.1465, 0.7176], ["N", 0.7417, 0.5639, 0.763], ["O", 0.0174, 0.9655, 0.6478], ["O", 0.5821, 0.6123, 0.9535], ["O", 0.9812, 0.5572, 0.9035], ["O", 0.2139, 0.033, 0.8775], ["O", 0.6053, 0.3477, 0.9552], ["O", 0.6417, 0.0144, 0.8234], ["Si", 0.8024, 0.8384, 0.8855], ["O", 0.1556, 0.3453, 0.9642], ["O", 0.8555, 0.4088, 0.7405], ["O", 0.2109, 0.9375, 0.9271], ["N", 0.3053, 0.1491, 0.6555], ["O", 0.6844, 0.8378, 0.6488], ["O", 0.523, 0.8745, 0.8714], ["O", 0.5079, 0.7401, 0.9128], ["Si", 0.8545, 0.5095, 0.6642], ["O", 0.0245, 0.4197, 0.8604], ["Si", 0.0921, 0.8973, 0.8604], ["Si", 0.7058, 0.419, 0.7435], ["Si", 0.6381, 0.7042, 0.6699], ["Y", 0.2616, 0.8958, 0.7284], ["O", 0.8897, 0.1582, 0.9534], ["Si", 0.2659, 0.5836, 0.7564], ["Y", 0.4876, 0.3126, 0.682], ["O", 0.697, 0.5039, 0.8194], ["O", 0.083, 0.2053, 0.8501], ["O", 0.2003, 0.652, 0.7325], ["O", 0.774, 0.729, 0.6904], ["O", 0.6099, 0.8522, 0.9623], ["O", 0.9584, 0.3189, 0.6993], ["Si", 0.8821, 0.6179, 0.8903], ["Si", 0.0489, 0.2373, 0.9369], ["N", 0.352, 0.5783, 0.8649], ["Si", 0.3837, 0.1377, 0.8744], ["Si", 0.8882, 0.0563, 0.768], ["O", 0.985, 0.0049, 0.749], ["N", 0.0979, 0.3956, 0.9173], ["O", 0.201, 0.2346, 0.7989], ["N", 0.2023, 0.5856, 0.7886]]}, "structure_after_r2scan": {"lattice_angstrom": [[9.567, 5.524, 0.0], [-9.567, 5.524, 0.0], [0.0, 0.0, 45.893]], "sites_fractional": [["Ga", 0.9992, 0.4959, 0.6113], ["Ga", 0.1681, 0.8316, 0.6108], ["Ga", 0.0019, 0.9984, 0.6096], ["Ga", 0.1628, 0.3311, 0.6138], ["Ga", 0.3325, 0.6651, 0.6099], ["Ga", 0.3283, 0.162, 0.6148], ["Ga", 0.5064, 0.5032, 0.6127], ["Ga", 0.6693, 0.8322, 0.6086], ["Ga", 0.5006, 0.0004, 0.6093], ["Ga", 0.6694, 0.338, 0.6148], ["Ga", 0.8418, 0.6683, 0.6085], ["Ga", 0.8338, 0.1664, 0.6101], ["N", 0.1652, 0.6634, 0.597], ["N", 0.3346, 0.0008, 0.5967], ["N", 0.167, 0.1697, 0.5979], ["N", 0.3347, 0.4976, 0.5995], ["N", 0.5015, 0.8314, 0.5964], ["N", 0.4977, 0.3318, 0.5998], ["N", 0.6716, 0.6657, 0.5969], ["N", 0.835, 0.0003, 0.5969], ["N", 0.6675, 0.1692, 0.5982], ["N", 0.8347, 0.4989, 0.5964], ["N", 0.0047, 0.8331, 0.5954], ["N", 0.0007, 0.3314, 0.5966], ["Ga", 0.1656, 0.6662, 0.5547], ["Ga", 0.3332, 0.0009, 0.5548], ["Ga", 0.1678, 0.1681, 0.5555], ["Ga", 0.3331, 0.4986, 0.5557], ["Ga", 0.4998, 0.8332, 0.5542], ["Ga", 0.4994, 0.3323, 0.5564], ["Ga", 0.6671, 0.6657, 0.5544], ["Ga", 0.8343, 0.0007, 0.5544], ["Ga", 0.6669, 0.1681, 0.5553], ["Ga", 0.8332, 0.4989, 0.5547], ["Ga", 0.001, 0.8333, 0.5538], ["Ga", 0.0008, 0.3335, 0.5547], ["N", 0.0, 0.5, 0.5408], ["N", 0.1667, 0.8333, 0.5408], ["N", 0.0, 0.0, 0.5408], ["N", 0.1667, 0.3333, 0.5408], ["N", 0.3333, 0.6667, 0.5408], ["N", 0.3333, 0.1667, 0.5408], ["N", 0.5, 0.5, 0.5408], ["N", 0.6667, 0.8333, 0.5408], ["N", 0.5, 0.0, 0.5408], ["N", 0.6667, 0.3333, 0.5408], ["N", 0.8333, 0.6667, 0.5408], ["N", 0.8333, 0.1667, 0.5408], ["Ga", 0.0, 0.5, 0.4982], ["Ga", 0.1667, 0.8333, 0.4982], ["Ga", 0.0, 0.0, 0.4982], ["Ga", 0.1667, 0.3333, 0.4982], ["Ga", 0.3333, 0.6667, 0.4982], ["Ga", 0.3333, 0.1667, 0.4982], ["Ga", 0.5, 0.5, 0.4982], ["Ga", 0.6667, 0.8333, 0.4982], ["Ga", 0.5, 0.0, 0.4982], ["Ga", 0.6667, 0.3333, 0.4982], ["Ga", 0.8333, 0.6667, 0.4982], ["Ga", 0.8333, 0.1667, 0.4982], ["N", 0.1667, 0.6667, 0.4842], ["N", 0.3333, 1.0, 0.4842], ["N", 0.1667, 0.1667, 0.4842], ["N", 0.3333, 0.5, 0.4842], ["N", 0.5, 0.8333, 0.4842], ["N", 0.5, 0.3333, 0.4842], ["N", 0.6667, 0.6667, 0.4842], ["N", 0.8333, 1.0, 0.4842], ["N", 0.6667, 0.1667, 0.4842], ["N", 0.8333, 0.5, 0.4842], ["N", 0.0, 0.8333, 0.4842], ["N", 1.0, 0.3333, 0.4842], ["Ga", 0.1667, 0.6667, 0.4416], ["Ga", 0.3333, 1.0, 0.4416], ["Ga", 0.1667, 0.1667, 0.4416], ["Ga", 0.3333, 0.5, 0.4416], ["Ga", 0.5, 0.8333, 0.4416], ["Ga", 0.5, 0.3333, 0.4416], ["Ga", 0.6667, 0.6667, 0.4416], ["Ga", 0.8333, 1.0, 0.4416], ["Ga", 0.6667, 0.1667, 0.4416], ["Ga", 0.8333, 0.5, 0.4416], ["Ga", 0.0, 0.8333, 0.4416], ["Ga", 1.0, 0.3333, 0.4416], ["N", 0.0, 0.5, 0.4276], ["N", 0.1667, 0.8333, 0.4276], ["N", 0.0, 0.0, 0.4276], ["N", 0.1667, 0.3333, 0.4276], ["N", 0.3333, 0.6667, 0.4276], ["N", 0.3333, 0.1667, 0.4276], ["N", 0.5, 0.5, 0.4276], ["N", 0.6667, 0.8333, 0.4276], ["N", 0.5, 0.0, 0.4276], ["N", 0.6667, 0.3333, 0.4276], ["N", 0.8333, 0.6667, 0.4276], ["N", 0.8333, 0.1667, 0.4276], ["Ga", 0.0, 0.5, 0.385], ["Ga", 0.1667, 0.8333, 0.385], ["Ga", 0.0, 0.0, 0.385], ["Ga", 0.1667, 0.3333, 0.385], ["Ga", 0.3333, 0.6667, 0.385], ["Ga", 0.3333, 0.1667, 0.385], ["Ga", 0.5, 0.5, 0.385], ["Ga", 0.6667, 0.8333, 0.385], ["Ga", 0.5, 0.0, 0.385], ["Ga", 0.6667, 0.3333, 0.385], ["Ga", 0.8333, 0.6667, 0.385], ["Ga", 0.8333, 0.1667, 0.385], ["N", 0.1667, 0.6667, 0.3711], ["N", 0.3333, 1.0, 0.3711], ["N", 0.1667, 0.1667, 0.3711], ["N", 0.3333, 0.5, 0.3711], ["N", 0.5, 0.8333, 0.3711], ["N", 0.5, 0.3333, 0.3711], ["N", 0.6667, 0.6667, 0.3711], ["N", 0.8333, 1.0, 0.3711], ["N", 0.6667, 0.1667, 0.3711], ["N", 0.8333, 0.5, 0.3711], ["N", 0.0, 0.8333, 0.3711], ["N", 1.0, 0.3333, 0.3711], ["H", 0.3333, 1.0, 0.3488], ["H", 0.1667, 0.1667, 0.3488], ["H", 0.3333, 0.5, 0.3488], ["H", 0.5, 0.8333, 0.3488], ["H", 0.6667, 0.6667, 0.3488], ["H", 0.6667, 0.1667, 0.3488], ["H", 0.8333, 0.5, 0.3488], ["H", 0.0, 0.8333, 0.3488], ["H", 1.0, 0.3333, 0.3488], ["Ga", 0.9993, 0.5022, 0.0011], ["Ga", 0.1767, 0.8411, 0.0022], ["Ga", 0.0025, 0.9936, 0.0014], ["Ga", 0.1663, 0.3335, 0.0044], ["Ga", 0.327, 0.6655, 0.9996], ["Ga", 0.3319, 0.1686, 0.9994], ["Ga", 0.5068, 0.5101, 0.0002], ["Ga", 0.6607, 0.8375, 1.0], ["Ga", 0.4817, 0.988, 0.0004], ["Ga", 0.6553, 0.3332, 0.9937], ["Ga", 0.8362, 0.6683, 0.0018], ["Ga", 0.8405, 0.167, 0.9958], ["N", 0.1661, 0.6684, 0.0153], ["N", 0.3352, 0.0127, 0.0176], ["N", 0.1659, 0.1664, 0.0146], ["N", 0.3368, 0.5016, 0.0146], ["N", 0.493, 0.8309, 0.0151], ["N", 0.4985, 0.3391, 0.0127], ["N", 0.6691, 0.6744, 0.0144], ["N", 0.8341, 0.9999, 0.0121], ["N", 0.6632, 0.1632, 0.0074], ["N", 0.8254, 0.4921, 0.0124], ["N", 0.0036, 0.8289, 0.016], ["N", 0.9949, 0.3308, 0.0146], ["Ga", 0.1671, 0.6672, 0.057], ["Ga", 0.3336, 0.0017, 0.0582], ["Ga", 0.1676, 0.1661, 0.0569], ["Ga", 0.335, 0.5012, 0.0569], ["Ga", 0.4985, 0.8328, 0.0569], ["Ga", 0.4998, 0.3338, 0.0557], ["Ga", 0.6668, 0.6679, 0.0568], ["Ga", 0.8334, 0.0004, 0.0558], ["Ga", 0.6665, 0.167, 0.0544], ["Ga", 0.8315, 0.4979, 0.0556], ["Ga", 0.0009, 0.8325, 0.0575], ["Ga", 0.998, 0.3325, 0.0568], ["N", 0.0, 0.5, 0.0705], ["N", 0.1667, 0.8333, 0.0705], ["N", 0.0, 0.0, 0.0705], ["N", 0.1667, 0.3333, 0.0705], ["N", 0.3333, 0.6667, 0.0705], ["N", 0.3333, 0.1667, 0.0705], ["N", 0.5, 0.5, 0.0705], ["N", 0.6667, 0.8333, 0.0705], ["N", 0.5, 0.0, 0.0705], ["N", 0.6667, 0.3333, 0.0705], ["N", 0.8333, 0.6667, 0.0705], ["N", 0.8333, 0.1667, 0.0705], ["Ga", 0.0, 0.5, 0.1132], ["Ga", 0.1667, 0.8333, 0.1132], ["Ga", 0.0, 0.0, 0.1132], ["Ga", 0.1667, 0.3333, 0.1132], ["Ga", 0.3333, 0.6667, 0.1132], ["Ga", 0.3333, 0.1667, 0.1132], ["Ga", 0.5, 0.5, 0.1132], ["Ga", 0.6667, 0.8333, 0.1132], ["Ga", 0.5, 0.0, 0.1132], ["Ga", 0.6667, 0.3333, 0.1132], ["Ga", 0.8333, 0.6667, 0.1132], ["Ga", 0.8333, 0.1667, 0.1132], ["N", 0.1667, 0.6667, 0.1271], ["N", 0.3333, 1.0, 0.1271], ["N", 0.1667, 0.1667, 0.1271], ["N", 0.3333, 0.5, 0.1271], ["N", 0.5, 0.8333, 0.1271], ["N", 0.5, 0.3333, 0.1271], ["N", 0.6667, 0.6667, 0.1271], ["N", 0.8333, 1.0, 0.1271], ["N", 0.6667, 0.1667, 0.1271], ["N", 0.8333, 0.5, 0.1271], ["N", 0.0, 0.8333, 0.1271], ["N", 1.0, 0.3333, 0.1271], ["Ga", 0.1667, 0.6667, 0.1698], ["Ga", 0.3333, 1.0, 0.1698], ["Ga", 0.1667, 0.1667, 0.1698], ["Ga", 0.3333, 0.5, 0.1698], ["Ga", 0.5, 0.8333, 0.1698], ["Ga", 0.5, 0.3333, 0.1698], ["Ga", 0.6667, 0.6667, 0.1698], ["Ga", 0.8333, 1.0, 0.1698], ["Ga", 0.6667, 0.1667, 0.1698], ["Ga", 0.8333, 0.5, 0.1698], ["Ga", 0.0, 0.8333, 0.1698], ["Ga", 1.0, 0.3333, 0.1698], ["N", 0.0, 0.5, 0.1837], ["N", 0.1667, 0.8333, 0.1837], ["N", 0.0, 0.0, 0.1837], ["N", 0.1667, 0.3333, 0.1837], ["N", 0.3333, 0.6667, 0.1837], ["N", 0.3333, 0.1667, 0.1837], ["N", 0.5, 0.5, 0.1837], ["N", 0.6667, 0.8333, 0.1837], ["N", 0.5, 0.0, 0.1837], ["N", 0.6667, 0.3333, 0.1837], ["N", 0.8333, 0.6667, 0.1837], ["N", 0.8333, 0.1667, 0.1837], ["Ga", 0.0, 0.5, 0.2264], ["Ga", 0.1667, 0.8333, 0.2264], ["Ga", 0.0, 0.0, 0.2264], ["Ga", 0.1667, 0.3333, 0.2264], ["Ga", 0.3333, 0.6667, 0.2264], ["Ga", 0.3333, 0.1667, 0.2264], ["Ga", 0.5, 0.5, 0.2264], ["Ga", 0.6667, 0.8333, 0.2264], ["Ga", 0.5, 0.0, 0.2264], ["Ga", 0.6667, 0.3333, 0.2264], ["Ga", 0.8333, 0.6667, 0.2264], ["Ga", 0.8333, 0.1667, 0.2264], ["N", 0.1667, 0.6667, 0.2403], ["N", 0.3333, 1.0, 0.2403], ["N", 0.1667, 0.1667, 0.2403], ["N", 0.3333, 0.5, 0.2403], ["N", 0.5, 0.8333, 0.2403], ["N", 0.5, 0.3333, 0.2403], ["N", 0.6667, 0.6667, 0.2403], ["N", 0.8333, 1.0, 0.2403], ["N", 0.6667, 0.1667, 0.2403], ["N", 0.8333, 0.5, 0.2403], ["N", 0.0, 0.8333, 0.2403], ["N", 1.0, 0.3333, 0.2403], ["H", 0.3333, 1.0, 0.2625], ["H", 0.1667, 0.1667, 0.2625], ["H", 0.3333, 0.5, 0.2625], ["H", 0.5, 0.8333, 0.2625], ["H", 0.6667, 0.6667, 0.2625], ["H", 0.6667, 0.1667, 0.2625], ["H", 0.8333, 0.5, 0.2625], ["H", 0.0, 0.8333, 0.2625], ["H", 1.0, 0.3333, 0.2625], ["N", 0.3263, 0.6198, 0.9591], ["Si", 0.4913, 0.6898, 0.9465], ["Y", 0.3182, 0.5908, 0.6953], ["O", 0.9043, 0.1845, 0.753], ["Si", 0.8224, 0.4678, 0.8294], ["O", 0.1366, 0.7824, 0.8501], ["O", 0.1152, 0.8026, 0.7649], ["O", 0.6393, 0.3978, 0.7129], ["O", 0.8836, 0.662, 0.6493], ["N", 0.9687, 0.4606, 0.6521], ["N", 0.1091, 0.1437, 0.921], ["O", 0.6471, 0.7166, 0.87], ["O", 0.5085, 0.0173, 0.9369], ["Si", 0.4945, 0.9411, 0.8456], ["Si", 0.4897, 0.6964, 0.8768], ["Y", 0.5133, 0.8197, 0.7877], ["Si", 0.9739, 0.3176, 0.6646], ["O", 0.9664, 0.5627, 0.8128], ["Si", 0.4591, 0.2821, 0.9345], ["Y", 0.6771, 0.9945, 0.6818], ["N", 0.4655, 0.068, 0.8554], ["Si", 0.3555, 0.9921, 0.9443], ["O", 0.6033, 0.6628, 0.7898], ["O", 0.7393, 0.5636, 0.9121], ["O", 0.1252, 0.3411, 0.6537], ["O", 0.8434, 0.9761, 0.7016], ["O", 0.8263, 0.2406, 0.897], ["Si", 0.1638, 0.4913, 0.9487], ["O", 0.0715, 0.9623, 0.83], ["O", 0.5989, 0.2453, 0.7609], ["Si", 0.9666, 0.3978, 0.8944], ["Si", 0.1574, 0.0456, 0.9398], ["Si", 0.3243, 0.2304, 0.7827], ["O", 0.4915, 0.9681, 0.6497], ["O", 0.9139, 0.5933, 0.6955], ["O", 0.0453, 0.5151, 0.963], ["N", 0.3338, 0.1404, 0.9574], ["N", 0.3512, 0.1032, 0.7932], ["N", 0.0543, 0.8983, 0.6976], ["Si", 0.539, 0.1051, 0.7387], ["Si", 0.8432, 0.2449, 0.7283], ["Si", 0.3389, 0.8399, 0.6614], ["N", 0.9117, 0.0666, 0.805], ["O", 0.8382, 0.6712, 0.9629], ["O", 0.3107, 0.2488, 0.748], ["Si", 0.9905, 0.0067, 0.7145], ["Y", 0.5339, 0.2366, 0.8201], ["Si", 0.0647, 0.1093, 0.8209], ["O", 0.115, 0.1668, 0.7097], ["O", 0.812, 0.9819, 0.8825], ["O", 0.7649, 0.8013, 0.9227], ["O", 0.3541, 0.4018, 0.7004], ["O", 0.3249, 0.6894, 0.65], ["N", 0.9271, 0.7865, 0.8803], ["O", 0.5375, 0.5477, 0.6533], ["O", 0.431, 0.6533, 0.7472], ["Y", 0.219, 0.8937, 0.8053], ["Y", 0.6992, 0.0311, 0.9185], ["O", 0.0502, 0.9637, 0.9658], ["O", 0.448, 0.1767, 0.9077], ["Si", 0.2421, 0.3048, 0.7249], ["O", 0.1999, 0.4118, 0.7403], ["O", 0.4635, 0.382, 0.7926], ["O", 0.3732, 0.8243, 0.8237], ["O", 0.418, 0.0979, 0.7167], ["Y", 0.2659, 0.3424, 0.8804], ["O", 0.4568, 0.9536, 0.7565], ["Si", 0.9206, 0.7364, 0.6833], ["Y", 0.016, 0.5826, 0.7667], ["Y", 0.6623, 0.7138, 0.7404], ["Si", 0.7295, 0.6541, 0.9387], ["O", 0.3647, 0.8249, 0.6953], ["N", 0.1936, 0.8491, 0.6526], ["O", 0.8423, 0.1681, 0.6513], ["N", 0.6812, 0.3757, 0.6549], ["O", 0.7658, 0.3018, 0.8266], ["O", 0.8126, 0.5101, 0.8622], ["Si", 0.156, 0.9812, 0.6628], ["Y", 0.8491, 0.1605, 0.8445], ["O", 0.7118, 0.9132, 0.7624], ["Y", 0.1872, 0.5986, 0.8374], ["O", 0.4003, 0.267, 0.8579], ["O", 0.3165, 0.8823, 0.9721], ["O", 0.4038, 0.3782, 0.9212], ["O", 0.5505, 0.7231, 0.696], ["Si", 0.6193, 0.526, 0.7905], ["N", 0.6789, 0.1285, 0.7186], ["N", 0.7221, 0.5446, 0.7611], ["O", 0.0128, 0.9603, 0.6476], ["O", 0.5712, 0.5967, 0.9562], ["O", 0.9686, 0.5457, 0.9036], ["O", 0.2101, 0.0231, 0.8772], ["O", 0.5994, 0.3437, 0.9555], ["O", 0.6311, 0.9963, 0.8246], ["Si", 0.7927, 0.827, 0.8867], ["O", 0.1526, 0.3416, 0.9641], ["O", 0.8483, 0.3894, 0.7423], ["O", 0.2058, 0.9326, 0.9272], ["N", 0.2976, 0.137, 0.6554], ["O", 0.684, 0.8285, 0.6488], ["O", 0.512, 0.8586, 0.8735], ["O", 0.4921, 0.7042, 0.9126], ["Si", 0.8444, 0.4952, 0.6646], ["O", 0.016, 0.4087, 0.8608], ["Si", 0.0836, 0.886, 0.8613], ["Si", 0.6973, 0.3983, 0.744], ["Si", 0.6327, 0.6942, 0.67], ["Y", 0.2548, 0.879, 0.7285], ["O", 0.8861, 0.1551, 0.9538], ["Si", 0.2641, 0.5685, 0.7561], ["Y", 0.4788, 0.295, 0.6828], ["O", 0.6889, 0.4832, 0.8173], ["O", 0.074, 0.1924, 0.8508], ["O", 0.1928, 0.63, 0.7317], ["O", 0.7624, 0.7084, 0.691], ["O", 0.604, 0.8414, 0.9614], ["O", 0.9493, 0.3029, 0.6999], ["Si", 0.8718, 0.608, 0.89], ["Si", 0.0451, 0.2329, 0.9371], ["N", 0.346, 0.564, 0.8631], ["Si", 0.3801, 0.1285, 0.8748], ["Si", 0.8732, 0.0378, 0.7694], ["O", 0.964, 0.9782, 0.7499], ["N", 0.0901, 0.3897, 0.9175], ["O", 0.1893, 0.2171, 0.7993], ["N", 0.2164, 0.5919, 0.7886]]}, "definitions": "The barrier for holes is the channel's valence edge less the insulator's, and that for electrons is the insulator's conduction edge less the channel's. By our own rule, the glass's valence edge passes over one filled level for every 20 anions, which in oxides usually puts it 0.2 to 0.7 eV under the highest, and with nitrogen can put it further. Its conduction edge passes over up to as many empty levels that are spread over fewer than ten atoms.", "run_times": ["r²SCAN and HSE06 on the channel's crystal (4 atoms): 11 s on 16 vCPUs (Intel Xeon).", "melt, quench and vibrations of the glass with PET-MAD, 6 runs (115 atoms): 2,150 to 2,981 s each on 4 vCPUs (AMD EPYC).", "r²SCAN relaxation of the glass in the DFT code, 6 runs (115 atoms): 141 to 360 s each on 16 vCPUs (AMD EPYC, Intel Xeon).", "levels of the glass in the DFT code, once with HSE06 and twice with dielectric-dependent PBE0, 6 runs (115 atoms): 164 to 288 s each on 16 vCPUs (AMD EPYC, Intel Xeon).", "melt and quench of the insulator on the channel with PET-MAD, 10 runs (294 atoms): 1,174 to 3,947 s each on 16 vCPUs (AMD EPYC, Intel Xeon).", "r²SCAN relaxation of the stack in the DFT code, 10 runs (384 atoms): 326 to 745 s each on 16 vCPUs (AMD EPYC, Intel Xeon)."]}